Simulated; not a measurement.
{"formula": "HgCd2Se3", "space_group": "Cc", "property": "relaxed structure and formation energy", "method": {"name": "r²SCAN+rVV10", "program": "dft", "known_error": "On compounds with a large volume per atom in our tests, it missed measured formation enthalpies by 0.06 eV per atom and volumes by 1.7% on average. Its competing phases and elements may have used one too. Put on one zero, their energies agreed within 0.13 meV per atom in nine of ten, but about one magnetic run in fifty ended in another state."}, "notes": ["A learned potential took the relaxation's first steps, and DFT finished it. No distortion of lower symmetry was looked for, except any that an order of spins or orbitals brings, so the crystal may be unstable against one.", "The values with spin–orbit coupling rest on a further run, with no atom moved. All the others leave it out.", "The hull is built from a list of measured and predicted phases of these elements, in the same method. Most of those were relaxed by a learned potential and then loosely by DFT, which in a few left the potential's cell as it was.", "A label such as Cd1 counts that element's sites, in the structure's order.", "The formation energy is relative to solid Hg, hcp Cd and trigonal Se.", "Our list of phases has no other structure of this formula, so none was compared.", "With spin–orbit coupling a gap in r²SCAN+rVV10 is usually too narrow, so it needn't be nearer the real one than the gap without."], "caution": "Some of these results are doubtful; see the notes after them.", "structure": {"cell": {"a": 7.488, "b": 12.97, "c": 7.495, "beta": 109.52}, "sites": [["Hg", "4a", 0, 0.0839, 0], ["Cd", "4a", 0.0005, 0.25, 0.5007], ["Cd", "4a", 0.4986, 0.083, 0.5007], ["Se", "4a", 0.3732, 0.4159, 0.1234], ["Se", "4a", 0.3744, 0.2486, 0.627], ["Se", "4a", 0.3773, 0.0836, 0.127]], "relaxed_in": "r²SCAN+rVV10", "before_relaxation": {"source": "a calculated one from the Alexandria database", "space_group": "Cc", "cell": {"a": 7.616, "b": 13.192, "c": 7.617, "beta": 109.5}, "sites": [["Hg", "4a", 0, 0.0845, 0], ["Cd", "4a", 0.0002, 0.2501, 0.5001], ["Cd", "4a", 0.4995, 0.0827, 0.5], ["Se", "4a", 0.3735, 0.4159, 0.1227], ["Se", "4a", 0.3741, 0.248, 0.6263], ["Se", "4a", 0.3776, 0.0836, 0.1263]]}}, "values": {"formation_energy_eV_per_atom": -0.557, "energy_above_hull_meV_per_atom": 12, "cohesive_energy_eV_per_atom": 2.47, "band_gap_eV": 0.43, "gap_is_direct": true, "least_direct_gap_eV": 0.43, "density_g_per_cm3": 6.41, "volume_Å3_per_atom": 28.59, "magnetic_order": "none", "formation_energy_with_spin_orbit_eV_per_atom": -0.559, "band_gap_with_spin_orbit_eV": 0.33, "least_direct_gap_with_spin_orbit_eV": 0.33, "dimensions_of_bonding": 3, "is_polar": true, "nearest_neighbours_Å": {"Cd–Se": 2.64, "Hg–Se": 2.66}, "neighbours": {"Hg": "4 Se (3 at 2.66 and 1 at 2.67 Å) [HgSe₄ tetrahedron]", "Cd1": "4 Se at 2.64 Å [CdSe₄ tetrahedron]", "Cd2": "4 Se at 2.64 Å [CdSe₄ tetrahedron]", "Se1": "2 Cd at 2.64 Å and 2 Hg at 2.66 Å", "Se2": "3 Cd at 2.64 Å and 1 Hg at 2.67 Å", "Se3": "3 Cd at 2.64 Å and 1 Hg at 2.66 Å"}, "lowest_mixture_of_other_formulas": [{"formula": "CdSe", "space_group": "P6_3mc", "share_of_atoms": 0.667, "formation_energy_eV_per_atom": -0.726, "structure_is_from": "the Materials Project"}, {"formula": "HgSe", "space_group": "P3_221", "share_of_atoms": 0.333, "formation_energy_eV_per_atom": -0.254, "structure_is_from": "the Materials Project"}], "energy_above_that_mixture_meV_per_atom": 12}, "notes_on_the_results": {"notes": ["With a gap as narrow as this crystal's, r²SCAN+rVV10 can put the wrong valley lowest, as it does in Ge.", "Through its 4 Se, Hg shares corners with 2 Hg (Hg–Se–Hg 109°) and 10 Cd. Through its 4 Se, each Cd shares corners with 5 Hg and 7 Cd (Cd–Se–Cd 110°).", "The HgSe in the mixture lies 24 meV per atom below its usual form, which is in space group F-43m (COD 9000047).", "The relaxed crystal is itself among the listed phases, one from Alexandria.", "No moments survive from a start with parallel spins.", "The band gap is direct, at Γ.", "Spin–orbit coupling changes the gap by at most a third, and on average narrows the direct gaps by under a third of the least one, so the bands are taken not to be inverted by it.", "In r²SCAN+rVV10, a gap as narrow as this crystal's is often half the real one, or less."]}, "run_times": {"relaxation_and_ground_state": ["The learned potential PET-MAD, first guess at the structure, which DFT may not use (12 atoms): 15 s on 4 vCPUs (AMD EPYC).", "r²SCAN+rVV10 single point, 2 runs (12 atoms): 18 s (32 k-points) and 25 s (3×3×3 k-mesh, spin-polarised) on 4 vCPUs (AMD EPYC).", "r²SCAN+rVV10 single point, 2 runs (12 atoms): 16 s (5×5×5 k-mesh) and 22 s (192 k-points) on 16 vCPUs (AMD EPYC).", "r²SCAN+rVV10 relaxation (12 atoms, 63 k-points, 5 steps): 41 s on 16 vCPUs (Intel Xeon).", "r²SCAN+rVV10 single point with band energies, 2 runs (12 atoms, 84 k-points): 19 s (bands at 5 k-points) and 33 s (bands at 136 k-points) on 16 vCPUs.", "r²SCAN+rVV10+SOC single point with band energies, 2 runs (12 atoms, 32 k-points): 36 s (bands at 9 k-points) and 42 s (with a search for the band edges over many further k-points) on 16 vCPUs (AMD EPYC).", "Together these used 60 vCPU-minutes."]}}